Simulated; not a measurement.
{"formula": "Co2(SO4)3", "space_group": "R-3c", "property": "orbital make-up of the electronic states", "method": {"name": "r²SCAN+U (U = 2.3 eV on Co), with Löwdin's projections of the states", "program": "our DFT code", "known_error": "In our tests on eleven compounds of Cr to Ni, VASP's U, which acts on other orbitals than our DFT code's, gave the d states 1 to 9 points more of the valence edge, in one made the lowest empty state another band's, and moved the d states' centre up by up to 0.4 eV and the anion's p down by up to 0.6 in the five where those were compared, while another choice of orbitals often changes a share by 10 to 60% of itself."}, "notes": ["Our DFT code projects the states on free atoms' orbitals, made orthogonal by Löwdin's method, and our own script averages over energy, so counts and shares are approximate.", "A shell's centre is the mean energy of the middle 80% of its filled states, over all its element's atoms, and its marks are the means around their 10% and 90% points. Its count includes its share of the bonds, so a formally empty shell has one too.", "What a shell has below the lowest energy that is counted, as in the 2s bands of N, O and F, is left out, so its count can be short.", "Energies are from the valence-band top, and states are counted down to −12 eV. A shell may have gaps between its marks, so its centre is a mean and needn't be a level. Weight in a distant band can pull a mark far out, and the centre too.", "The U lowers the filled states of the shell that it acts on and raises the empty ones, so these figures depend on its size.", "The shares of the highest filled and the lowest empty state are means over any states that are degenerate with them. Those within 0.3 eV can differ, since a flatter band nearby can outweigh that state.", "The rest of the states lies in shells that aren't named, such as most elements' outer s, or in no orbital, as between the atoms. Most metals' empty p shells aren't projected on, so their neighbours' counts and shares take in part of that weight.", "The remaining notes are on the crystal's structure and ground state.", "In our tests on oxides, the gap in r²SCAN with a U missed measured ones by 0.5 eV on average, and was about as often too wide as too narrow.", "r²SCAN+U can choose the wrong magnetic order, or give one to a crystal that really has none."], "caution": "The crystal's structure or ground state is in some doubt; see the notes after the results.", "values": {"filled_shells": {"Co 3d": {"electrons_per_atom": 6.7, "centre_eV": -4.94, "lower_mark_eV": -8.0, "upper_mark_eV": -1.4}, "S 3p": {"electrons_per_atom": 1.2, "centre_eV": -6.38, "lower_mark_eV": -8.1, "upper_mark_eV": -3.1}, "O 2p": {"electrons_per_atom": 4.9, "centre_eV": -3.18, "lower_mark_eV": -7.8, "upper_mark_eV": -0.5}}, "shares_within_0.3_eV_of_the_valence_band_top_percent": {"O 2p": 96, "Co 3d": 3, "the rest": 1}, "shares_within_0.3_eV_of_the_conduction_band_bottom_percent": {"Co 3d": 77, "O 2p": 21, "S 3p": 1, "the rest": 2}, "shares_of_the_highest_filled_state_percent": {"O 2p": 99, "the rest": 1}, "shares_of_the_lowest_empty_state_percent": {"Co 3d": 82, "O 2p": 15, "S 3p": 1, "the rest": 2}}, "structure": {"cell": {"a": 8.523, "c": 20.831}, "sites": [["Co", "12c", 0, 0, 0.1412], ["S", "18e", 0.2925, 0, 0.25], ["O", "36f", 0.009, 0.201, 0.1914], ["O", "36f", 0.0226, 0.193, 0.9167]], "relaxed_in": "r²SCAN+U (U = 2.3 eV on Co)", "starting_structure": "a calculated one from the Alexandria database"}, "ground_state": {"method": "r²SCAN+U", "program": "our DFT code", "energy_above_hull_meV_per_atom": 42, "magnetic_order": "antiferromagnetic", "kind_of_order_is_decided_in_this_method": false}, "notes_on_the_results": {"notes": ["The remaining notes are on the crystal's structure and ground state.", "Another structure of this formula, one built by analogy with a form of Fe₂S₃O₁₂, in space group P-1, lies 13 meV per atom below the crystal.", "The electrons with a U may settle in several states, and this is the lowest that a search found in this cell."]}, "run_times": {"this_property": ["Our DFT code, r²SCAN+U single point with density of states (34 atoms, 4×4×4 k-mesh, 8×8×8 k-mesh for the density of states, spin-polarised): 3.0 min on 16 vCPUs (AMD EPYC)."]}}